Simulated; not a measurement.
{"material": "amorphous Ta₇₂Si₂₁Ti₇ oxide", "nominal_atomic_percent": {"O": 70.24, "Si": 6.25, "Ta": 21.43, "Ti": 2.08}, "how_its_cells_were_made": "The learned potential PET-MAD-S 1.6 cooled 6 melts of about 101 atoms (starting temperature 4200 to 4500 K) at 91 to 99 K/ps, with its pressure corrected to DFT's, to 45% of their starting temperature, and then to 300 K in a few ps. VASP, in r²SCAN+rVV10 without spin, then relaxed each glass's atoms and volume at 0 K. Springs kept the hot anions from pairing. So fast a quench leaves more disorder than a real glass has, and the composition may really crystallise or unmix.", "cell": "Number 5 of 6. One cell's values scatter about the glass's.", "atoms_in_the_cell": {"O": 73, "Si": 7, "Ta": 22, "Ti": 2}, "structure": {"method": "A learned potential's quench, last relaxed in r²SCAN+rVV10 by our DFT code.", "cubic_cell_side_angstrom": 11.541, "positions_angstrom": {"O": [[0.69, 5.83, 5.84], [10.65, 3.02, 9.68], [11.19, 9.49, 6.42], [5.12, 4.35, 4.98], [5.44, 3.26, 2.57], [0.51, 6.22, 9.58], [1.59, 11.07, 4.24], [2.39, 10.09, 1.58], [3.04, 1.55, 3.36], [8.79, 10.22, 10.2], [1.7, 3.89, 2.13], [4.26, 10.24, 8.05], [0.46, 5.76, 3.23], [8.56, 9.81, 7.01], [10.82, 0.54, 8.72], [3.61, 9.36, 4.27], [0.26, 1.73, 3.8], [7.04, 6.24, 0.26], [3.44, 2.54, 5.86], [1.52, 7.5, 7.67], [3.05, 5.57, 3.94], [3.08, 3.15, 11.02], [4.02, 9.74, 10.69], [6.57, 0.45, 6.91], [10.2, 3.9, 4.45], [1.55, 3.48, 4.8], [4.05, 5.18, 1.37], [6.34, 8.48, 2.16], [3.76, 0.13, 6.01], [2.69, 0.49, 11.11], [7.01, 11.52, 0.79], [3.2, 6.39, 9.59], [9.56, 0.82, 11.23], [0.67, 2.08, 11.52], [1.72, 1.83, 9.11], [11.0, 9.23, 9.05], [5.07, 11.02, 2.56], [0.3, 10.62, 11.37], [10.19, 2.56, 6.87], [7.32, 1.79, 9.9], [8.74, 9.82, 1.98], [0.57, 4.14, 7.8], [11.5, 9.22, 2.72], [1.27, 1.15, 6.75], [2.23, 10.03, 6.67], [2.41, 7.65, 2.32], [6.6, 5.55, 3.15], [10.37, 7.4, 4.65], [8.67, 1.07, 5.44], [6.03, 9.84, 5.65], [1.71, 5.98, 0.28], [8.94, 9.38, 4.67], [10.16, 6.95, 7.34], [1.73, 8.36, 10.63], [5.97, 3.15, 7.34], [6.23, 10.61, 9.74], [9.07, 7.13, 2.23], [1.75, 10.59, 9.04], [4.65, 1.68, 1.01], [7.49, 3.32, 4.19], [10.57, 3.2, 1.75], [4.12, 1.28, 8.22], [5.99, 5.74, 7.74], [1.32, 8.01, 4.6], [7.67, 4.27, 9.08], [4.13, 7.88, 6.69], [5.56, 1.52, 4.63], [7.35, 11.14, 3.81], [5.3, 8.09, 9.06], [3.32, 5.34, 7.03], [6.0, 3.75, 11.04], [8.11, 4.37, 6.55], [8.64, 3.47, 11.43]], "Si": [[6.16, 4.12, 3.78], [7.44, 3.36, 10.37], [0.34, 6.73, 4.55], [4.95, 9.64, 9.39], [6.93, 4.41, 7.65], [1.81, 6.75, 10.42], [2.06, 1.9, 10.7]], "Ta": [[1.92, 9.33, 3.32], [7.23, 6.79, 1.89], [7.56, 0.05, 10.57], [4.38, 6.67, 8.1], [3.21, 4.44, 5.4], [9.78, 8.71, 3.08], [8.93, 3.01, 5.45], [4.78, 1.3, 2.93], [10.6, 10.78, 10.01], [2.24, 10.16, 11.28], [4.55, 3.51, 0.61], [0.21, 6.01, 7.71], [0.0, 2.34, 8.13], [10.34, 2.51, 11.5], [2.35, 5.8, 2.08], [0.96, 9.25, 7.79], [7.69, 10.97, 5.75], [0.2, 3.57, 3.22], [6.84, 10.31, 2.27], [1.79, 1.32, 4.86], [4.21, 9.68, 6.0], [5.09, 1.64, 6.59]], "Ti": [[9.72, 8.54, 6.29], [2.72, 0.21, 7.83]]}}, "density": {"method": "The volume that VASP's r²SCAN+rVV10 gave after the learned potential's quench.", "known_error": "It was 4% from the measured density (root mean square) in 45 oxide glasses and dense films.", "g_per_cm3": 5.88}, "thermal_conductivity": {"method": "Calculated by the harmonic theory of Allen and Feldman, in r²SCAN+rVV10 without spin, by our plane-wave PAW DFT code. That relaxed the cell's atoms again at its volume, to 0.003 eV/Å, and found its force constants by perturbation theory, at 500 eV and Γ. They were interpolated to 4×4×4 wavevectors, with the long-ranged forces of the Born charges. A mode's diffusivity sums its couplings to the others by the heat flux, and we gave that sum's delta function a Gaussian's standard deviation of 1.1 meV, which is four spacings of the lower half of the modes. The modes have Bose–Einstein statistics, and the structure is frozen at every temperature. Anharmonicity, the long free paths of sound waves, any electrons' heat and a film's interfaces are left out.", "known_error": "It usually reads low, and it failed its check on films. For about 55 bulk oxide glasses at room temperature, it gave a median 0.8 of the measured value, and 0.65 to 1.1 for eight in ten. About a quarter of those were measured as diffusivities, which we multiplied by our own heat capacities. For 19 oxide and nitride films the median was 0.8 too, but that range was 0.5 to 1.6, and it predicted the changes between one laboratory's films no better than assuming none. In–Zn and In–Ga–Zn oxides read 0.45 to 0.75, and no oxide of Hf or Zr could be checked. Other temperatures are nearly unchecked, and the cold values can be much lower still, as Si₃N₄'s was at 100 K.", "at_300_k_w_per_m_k": 0.562, "along_x_y_and_z_at_300_k_w_per_m_k": [0.584, 0.565, 0.539], "by_temperature_w_per_m_k": {"100 K": 0.302, "150 K": 0.4, "200 K": 0.469, "250 K": 0.522, "300 K": 0.562, "400 K": 0.619, "500 K": 0.653, "600 K": 0.676}}, "dielectric_response": {"method": "Perturbation theory in r²SCAN+rVV10 by our DFT code, on a shifted 2×2×2 mesh, with the ions' part from the harmonic modes at Γ. One soft mode can dominate that part in a cell.", "known_error": "These weren't themselves checked against measurements. In 356 oxide cells both constants were a median 2% above those of a method in VASP, whose static constant erred by about 25% against measured oxides. That one was 1.6 to 1.8 times too high for five of nine films with much La or Zr, and only 0.4 to 0.6 of the four highest measured constants, those of Nb₂O₅, SrTa₂O₆, LaLuO₃ and a bismuth borate.", "electronic_dielectric_constant": 3.62, "static_dielectric_constant": 13.3, "mean_born_charges_e": {"O": -2.27, "Si": 4.08, "Ta": 5.86, "Ti": 4.26}}, "run_times": ["r²SCAN+rVV10 relaxation, perturbation theory with a field and Allen–Feldman sums in our DFT code (104 atoms): 671 s on 16 vCPUs (AMD EPYC)."]}